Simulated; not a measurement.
{"formula": "YAuGe", "space_group": "P6_3mc", "property": "relaxed structure and ground state", "method": {"name": "MS2", "program": "VASP 6.6.1", "in_general": "The crystal is relaxed with density functional theory in VASP, a plane-wave PAW code, using MS2, a meta-GGA functional, with spin. DFT starts from a learned potential's guess (PET-MAD or PET-OMat) where that lies near the starting structure, and from the starting structure too where the guess goes far. A few collinear magnetic orders are tried wherever a moment survives, and the relaxation keeps the starting symmetry unless such an order lowers it. All this is at 0 K, for perfectly ordered crystals, without zero-point energy, spin–orbit coupling, a Hubbard U or long-range dispersion forces. VASP gives the energies, forces and stresses, and our own optimiser moves the atoms and the cell, with the stress corrected for the finite cutoff. In our tests, runs on one structure settled in states up to 0.17 eV per atom apart, and volumes were up to 8% too small."}, "values": {"volume_Å3_per_atom": 20.45, "density_g_per_cm3": 9.7, "formation_energy_eV_per_atom": -0.902, "band_gap_eV": 0.0, "magnetic_order": "none"}, "structure": {"cell": {"a": 4.407, "c": 7.293}, "sites": [["Y", "2a", 0, 0, 0], ["Au", "2b", "1/3", "2/3", 0.2173], ["Ge", "2b", "1/3", "2/3", 0.7898]], "relaxed_in": "MS2", "starting_structure": "a measured one from the Crystallography Open Database", "before_relaxation": {"space_group": "P6_3mc", "cell": {"a": 4.41, "c": 7.309}, "sites": [["Y", "2a", 0, 0, 0], ["Au", "2b", "1/3", "2/3", 0.2159], ["Ge", "2b", "1/3", "2/3", 0.7909]]}}, "measured": ["Measured at an unlisted temperature: a = 4.410 Å and c = 7.309 Å (Schnelle et al., Journal of Physics Condensed Matter, 1997; COD 1510171). The relaxed volume is 0.3% smaller. In the measured cell, the relaxed fractional coordinates put every atom within 0.01 Å of its measured place."], "notes_on_the_results": {"notes": ["Relaxed YAuGe: space group P6_3mc, 6 atoms in the primitive cell, 20.45 Å³ per atom, 9.70 g/cm³", "Neighbours: Y has 6 Ge (3 at 2.97 and 3 at 3.31 Å), 6 Au (3 at 3.00 and 3 at 3.28 Å) and 2 Y at 3.65 Å. Au has 4 Ge (3 at 2.60 and 1 at 3.12 Å) and 6 Y (3 at 3.00 and 3 at 3.28 Å). Ge has 4 Au (3 at 2.60 and 1 at 3.12 Å) and 6 Y (3 at 2.97 and 3 at 3.31 Å).", "Formation energy: −0.902 eV per atom, from hcp Y (space group P6_3/mmc, ferromagnetic in MS2, unlike the real metal), fcc Au (space group Fm-3m) and Ge (space group Fd-3m).", "Magnetism: no moments. No lower state came from starting with parallel spins.", "Band gap (MS2): none, as the valence and conduction bands overlap, by at least 0.44 eV. The density of states at the Fermi level, averaged over about 0.1 eV, is 0.16 per eV per atom."]}, "run_times": {"this_calculation": ["VASP, MS2 single point, 4 runs (6 atoms): from 65 s (245 k-points, light settings) to 6.4 min (486 k-points) on 4 vCPUs (AMD EPYC), summing to 15 min.", "The learned potential PET-OMat, finite-difference Hessian to precondition DFT's relaxation (6 atoms): 7 s on 4 vCPUs (Intel Xeon).", "VASP, MS2 relaxation (6 atoms, 196 k-points, 3 steps): 4.0 min on 16 vCPUs (AMD EPYC).", "VASP, MS2 single point with band energies (6 atoms, 486 k-points, bands at 366 k-points): 10 min on 16 vCPUs (AMD EPYC).", "Together these used 4.8 vCPU-hours."]}}